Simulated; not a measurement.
{"formula": "MgTi4SnC2", "space_group": "P-6m2", "property": "plasma frequency and Fermi velocity", "method": {"name": "r²SCAN", "program": "The DFT code and BoltzTraP2 26.3.1", "known_error": "In our tests on 28 metals, its plasma frequencies missed the measured ones by 13% in the median and were mostly too high, most of all in the magnets Fe and FeSn, at 1.7 and 2.6 times the measured."}, "notes": ["BoltzTraP2 interpolated the bands from 340 irreducible k-points. The sums over the Fermi surface are at 300 K, without spin–orbit coupling. The plasma frequency is Drude's, unscreened. All electrons are taken to have one mean free path λ, which isn't calculated. Correlations that make electrons heavier are left out."], "structure": {"cell": {"a": 3.132, "c": 14.307}, "sites": [["Mg", "1a", 0, 0, 0], ["Ti", "2g", 0, 0, 0.3363], ["Ti", "2h", "1/3", "2/3", 0.1806], ["Sn", "1d", "1/3", "2/3", 0.5], ["C", "2i", "2/3", "1/3", 0.2577]], "relaxed_in": "r²SCAN", "starting_structure": "a calculated one from the Open Quantum Materials Database"}, "values": {"plasma_frequency_eV": 3.32, "rms_fermi_velocity_1e5_m_per_s": 4.29, "resistivity_times_mean_free_path_1e-16_ohm_m2": 19.8, "lowest_plasma_frequency_eV": 1.41, "highest_plasma_frequency_eV": 3.94, "resistivity_times_mean_free_path_along_best_axis_1e-16_ohm_m2": 14.2, "resistivity_times_mean_free_path_along_worst_axis_1e-16_ohm_m2": 89.8}, "ground_state": {"method": "r²SCAN", "program": "dft", "energy_above_hull_meV_per_atom": 35, "magnetic_order": "none"}, "notes_on_the_results": {"notes": ["The plasma frequency is 3.94 eV in the ab plane and 1.41 along c, with a root mean square of 3.32. On their own k-mesh, these sums have 0.35 states per eV and atom at the Fermi level.", "The resistivity times λ is 14.2 × 10⁻¹⁶ Ω m² in the ab plane and 89.8 along c, with a harmonic mean of 19.8."]}, "run_times": {"this_property": ["r²SCAN single point with band energies, 2 runs (8 atoms, 507 k-points): 14 s (bands at 81 k-points) and 19 s (bands at 144 k-points) on 4 vCPUs (AMD EPYC).", "r²SCAN single point with band energies, 3 runs (8 atoms, 507 k-points): from 9 s (bands at 340 k-points) to 13 s (bands at 320 k-points) on 16 vCPUs (AMD EPYC), summing to 35 s.", "BoltzTraP2, band interpolation and Boltzmann transport, 3 runs (8 atoms): from 3 s (6 bands, 81 irreducible k-points) to 5 s (5 bands, 144 irreducible k-points) on 4 vCPUs (AMD EPYC), summing to 12 s.", "Together these used 12 vCPU-minutes."]}}